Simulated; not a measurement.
{"material": "amorphous SiO₂/largely crystalline HfO₂ with an oxide layer of 75% Rb and 25% Ta", "family": "dipole layers between amorphous silica and largely crystalline hafnia", "design": {"dopant": "Ta", "codopant": "Rb", "share": 75}, "added_cations_1e14_per_cm2": {"Rb": 5.44, "Ta": 1.81}, "method": "Learned potentials made this structure. NEP89 quenched the two films, and PET-MAD relaxed them, and then, with every mass set to 25 u, melted the middle of the stack at 5000 K, held it at 3200 K for 4.5 ps, cooled it to 1400 K in 9 ps and then to 100 K, and relaxed it. r²SCAN at 500 eV (PAW, Γ point, dipole correction) then relaxed it for up to 12 steps, towards 0.12 eV/Å. Atoms tagged 0 stayed where the potentials put them, and those tagged 2 moved as one body. The undoped stacks' and crystalline oxides' values were calculated beforehand in the DFT code, with the same PAW files. A threshold shift is the vacuum step of a blank, which is the same stack with a layer of HfO₂, less this stack's.", "check_against_measurements": "This method missed its check: for six elements, differences between mean shifts were 0.32 V off, where 0.25 was allowed and predicting no change gives 0.44. That supports a large change's direction, and not its size. The other quantities are unchecked. No measured shift was compared for Rb.", "limits": "There is no silicon channel, gate metal or fixed charge, and the layer was put at the interface by hand. The potentials have no explicit long-range electrostatics. PET-MAD's energies favour large dipoles more than r²SCAN's do, so it probably exaggerates differences between layers. The slab's free faces can set its gap. The melt's height is fixed by an assumed volume for each oxide, which the added thickness mostly repeats.", "note": "This is one small glass. Its step scatters from glass to glass by 0.6 to 1.2 V, depending on the layer, so only the mean of many is a prediction. A state's shares are as the DFT code divides it among the atoms, and another division would give other shares.", "zero_of_the_shifts": "The blank only adds HfO₂ to HfO₂, which should shift nothing, yet its vacuum step lies 0.26 ± 0.05 V from that of the stack with no layer, for an unknown cause. So the zero of these shifts is unsure by about that much, and those from the blank were mostly more negative than the measured ones.", "threshold_shift_of_all_cells_V": {"mean": -1.514, "standard_error": 0.102, "cells": 122, "mean_from_the_stack_with_no_layer": -1.242}, "r2SCAN": {"vacuum_step_hafnia_less_silica_eV": 0.822, "slab_gap_eV": 3.204, "highest_filled_state_shares": {"O": 0.95, "Si": 0.0, "Hf": 0.05, "Ta": 0.0, "Rb": 0.0}, "lowest_empty_state_shares": {"O": 0.65, "Si": 0.31, "Hf": 0.01, "Ta": 0.0, "Rb": 0.03}, "threshold_shift_V": -2.644, "largest_force_left_eV_per_angstrom": 0.105, "dopants": {"Rb": {"effective_coordination_number": 5.49, "oxygen_bond_angstrom": 2.883, "share_of_its_oxygens_on_Si": 0.54, "share_of_its_oxygens_on_Hf": 0.46}, "Ta": {"effective_coordination_number": 4.26, "oxygen_bond_angstrom": 1.896, "share_of_its_oxygens_on_Si": 0.4, "share_of_its_oxygens_on_Hf": 0.5}}, "Si_O_Si_bridges": 44, "oxygens_on_one_Si": 8, "O_O_bonds": 0}, "structure_from_the_learned_potentials": {"cell_angstrom": [10.5, 10.5, 29.0], "elements": "O O Si O O O O O O Si Si Si Si O O Si O Si O O O Si Si O O Si O O Si O O O O Si O Si Si O O Si O O O O O O O O Si O O O Si O O O O Si Si Si Si O Si Si O O O O O Si O O Hf O O Hf O Hf Hf O O O Hf Hf O O Hf O Hf O Hf O O O Hf O Hf O O O O O Hf O O O O O O O O O O O O O O O O Hf O O Hf Hf O O O Hf O O Hf Hf O O O Hf O O Hf Hf O Hf Hf Hf O Ta Rb Rb O O O O Rb Ta O Rb O Rb O Rb", "tags": "1100100101001000111011101110101010011110011010010110010101100001001110102121212121212111222222121111122122221112111121111112112222112222122121221111111111111111", "positions_angstrom": [[2.779, 2.708, 12.514], [4.456, 8.782, 9.611], [0.344, 5.976, 5.935], [9.718, 9.804, 5.124], [4.284, 3.187, 10.36], [4.152, 6.838, 7.622], [7.251, 0.693, 5.008], [0.767, 4.508, 12.746], [0.529, 8.757, 7.242], [7.122, 10.344, 11.068], [0.458, 9.596, 8.614], [3.5, 6.407, 6.195], [7.726, 5.415, 10.364], [6.832, 5.11, 6.485], [0.654, 3.058, 7.667], [5.507, 4.121, 6.353], [6.951, 10.374, 9.469], [1.459, 9.205, 11.339], [8.094, 5.642, 8.844], [6.113, 8.684, 7.628], [1.726, 2.389, 10.011], [5.55, 3.662, 9.442], [9.254, 8.202, 10.823], [4.323, 5.068, 5.738], [1.053, 0.004, 12.154], [4.946, 5.425, 15.736], [8.286, 4.071, 11.136], [5.189, 3.599, 7.861], [0.517, 2.104, 8.976], [5.562, 2.706, 5.481], [8.146, 9.177, 11.478], [8.28, 10.356, 7.211], [9.574, 2.226, 9.743], [6.818, 10.139, 7.894], [4.544, 0.043, 5.091], [3.046, 2.246, 10.949], [2.376, 4.166, 16.599], [5.637, 9.962, 11.681], [9.632, 8.9, 9.388], [5.759, 1.071, 5.645], [3.595, 9.379, 7.242], [6.53, 1.584, 16.395], [6.865, 2.702, 9.516], [9.48, 6.137, 6.865], [3.481, 5.443, 16.617], [8.721, 3.647, 7.215], [3.735, 7.748, 5.233], [1.614, 9.329, 9.719], [0.486, 8.895, 5.608], [0.706, 2.03, 14.046], [0.228, 8.084, 11.586], [1.92, 6.02, 6.413], [4.563, 8.34, 8.046], [8.45, 6.732, 11.029], [1.916, 9.595, 5.163], [6.088, 5.075, 10.212], [0.292, 7.362, 5.039], [4.192, 9.705, 10.922], [8.17, 2.546, 10.476], [8.717, 0.44, 5.74], [3.476, 9.358, 5.614], [0.119, 4.393, 5.456], [10.071, 3.192, 6.45], [1.489, 3.373, 13.519], [9.642, 1.796, 5.738], [0.574, 0.648, 8.238], [3.036, 8.859, 11.758], [3.606, 0.72, 10.773], [6.318, 5.582, 16.657], [8.234, 5.179, 7.352], [7.713, 1.331, 11.483], [5.866, 0.78, 7.241], [6.655, 5.796, 22.466], [10.147, 3.052, 19.729], [4.906, 6.909, 22.175], [8.418, 4.096, 19.828], [6.654, 4.422, 23.938], [4.925, 3.926, 19.947], [1.408, 3.132, 23.566], [8.256, 7.994, 18.212], [3.157, 4.423, 23.936], [10.37, 10.476, 15.96], [8.406, 8.382, 23.561], [3.303, 1.433, 18.57], [1.409, 9.637, 21.979], [5.103, 3.79, 15.433], [8.46, 9.47, 19.796], [6.604, 0.231, 20.35], [3.155, 5.796, 22.463], [3.156, 9.672, 23.938], [10.156, 0.549, 22.462], [10.156, 4.425, 23.938], [3.156, 1.982, 23.992], [6.656, 7.232, 23.99], [1.404, 9.462, 19.869], [1.408, 4.386, 21.982], [3.325, 6.762, 18.726], [3.116, 0.325, 20.324], [4.92, 5.443, 18.756], [8.237, 0.253, 18.329], [4.881, 6.284, 14.435], [8.404, 4.387, 21.983], [8.406, 3.132, 23.565], [10.273, 5.61, 20.22], [10.156, 1.984, 23.99], [3.155, 7.231, 23.988], [4.906, 1.66, 22.175], [10.156, 7.235, 23.989], [4.916, 0.161, 18.327], [9.187, 10.14, 13.645], [10.257, 7.568, 16.41], [8.404, 9.636, 21.978], [10.238, 0.148, 20.37], [3.194, 8.267, 20.1], [6.667, 8.209, 20.088], [1.829, 10.4, 18.042], [8.406, 6.911, 22.174], [2.922, 5.565, 20.308], [4.96, 2.67, 18.35], [6.654, 1.433, 18.639], [1.62, 7.721, 18.123], [6.798, 5.497, 20.348], [1.068, 9.054, 16.527], [6.656, 0.546, 22.465], [2.974, 2.986, 19.873], [6.715, 2.9, 20.202], [10.155, 9.675, 23.931], [1.407, 8.382, 23.562], [4.906, 9.634, 21.98], [1.408, 1.663, 22.175], [9.97, 6.877, 18.311], [1.252, 4.17, 19.895], [4.907, 4.384, 21.98], [6.657, 1.982, 23.991], [6.657, 9.673, 23.937], [4.907, 8.38, 23.564], [4.946, 7.884, 18.223], [8.406, 1.663, 22.174], [3.156, 0.546, 22.466], [6.67, 6.668, 18.663], [1.406, 6.912, 22.173], [4.977, 9.305, 19.859], [10.155, 5.797, 22.466], [4.907, 3.131, 23.564], [2.616, 2.618, 17.017], [6.846, 3.422, 16.314], [7.697, 9.453, 15.885], [10.154, 2.281, 17.041], [8.053, 3.647, 15.028], [1.374, 4.762, 17.805], [7.769, 3.157, 18.008], [8.477, 5.514, 18.344], [5.692, 4.106, 12.863], [0.322, 0.142, 14.036], [2.02, 4.056, 14.984], [2.408, 6.703, 13.544], [10.213, 8.279, 19.73], [9.267, 5.896, 14.039], [1.711, 9.293, 14.66], [4.134, 1.14, 14.912]]}, "structure_after_r2SCAN": {"cell_angstrom": [10.5, 10.5, 29.0], "elements": "O O Si O O O O O O Si Si Si Si O O Si O Si O O O Si Si O O Si O O Si O O O O Si O Si Si O O Si O O O O O O O O Si O O O Si O O O O Si Si Si Si O Si Si O O O O O Si O O Hf O O Hf O Hf Hf O O O Hf Hf O O Hf O Hf O Hf O O O Hf O Hf O O O O O Hf O O O O O O O O O O O O O O O O Hf O O Hf Hf O O O Hf O O Hf Hf O O O Hf O O Hf Hf O Hf Hf Hf O Ta Rb Rb O O O O Rb Ta O Rb O Rb O Rb", "tags": "1100100101001000111011101110101010011110011010010110010101100001001110102121212121212111222222121111122122221112111121111112112222112222122121221111111111111111", "positions_angstrom": [[2.855, 2.54, 12.478], [4.497, 8.726, 9.609], [0.344, 5.976, 5.935], [9.718, 9.804, 5.124], [4.311, 3.123, 10.327], [4.152, 6.838, 7.622], [7.251, 0.693, 5.008], [0.806, 4.256, 12.731], [0.529, 8.757, 7.242], [7.137, 10.329, 11.06], [0.458, 9.596, 8.614], [3.5, 6.407, 6.195], [7.729, 5.405, 10.371], [6.832, 5.11, 6.485], [0.654, 3.058, 7.667], [5.507, 4.121, 6.353], [6.947, 10.378, 9.462], [1.505, 9.125, 11.292], [8.085, 5.623, 8.842], [6.113, 8.684, 7.628], [1.766, 2.36, 9.976], [5.57, 3.641, 9.441], [9.277, 8.185, 10.82], [4.323, 5.068, 5.738], [1.121, -0.069, 12.092], [5.169, 5.057, 15.628], [8.318, 4.058, 11.112], [5.189, 3.599, 7.861], [0.536, 2.098, 8.976], [5.562, 2.706, 5.481], [8.153, 9.159, 11.446], [8.28, 10.356, 7.211], [9.596, 2.21, 9.736], [6.818, 10.139, 7.894], [4.544, 0.043, 5.091], [3.084, 2.162, 10.906], [2.592, 3.855, 16.514], [5.656, 9.943, 11.68], [9.636, 8.913, 9.383], [5.759, 1.071, 5.645], [3.595, 9.379, 7.242], [6.75, 1.197, 16.245], [6.898, 2.699, 9.488], [9.48, 6.137, 6.865], [3.729, 5.096, 16.538], [8.721, 3.647, 7.215], [3.735, 7.748, 5.233], [1.642, 9.274, 9.669], [0.486, 8.895, 5.608], [0.832, 1.8, 14.069], [0.266, 8.016, 11.528], [1.92, 6.02, 6.413], [4.563, 8.34, 8.046], [8.464, 6.723, 11.002], [1.916, 9.595, 5.163], [6.096, 5.044, 10.222], [0.292, 7.362, 5.039], [4.221, 9.652, 10.911], [8.195, 2.537, 10.463], [8.717, 0.44, 5.74], [3.476, 9.358, 5.614], [0.119, 4.393, 5.456], [10.071, 3.192, 6.45], [1.573, 3.148, 13.505], [9.642, 1.796, 5.738], [0.574, 0.648, 8.238], [3.079, 8.774, 11.711], [3.639, 0.648, 10.67], [6.562, 5.21, 16.506], [8.234, 5.179, 7.352], [7.718, 1.323, 11.465], [5.866, 0.78, 7.241], [6.946, 5.403, 22.334], [10.421, 2.689, 19.621], [5.197, 6.516, 22.043], [8.689, 3.721, 19.703], [6.944, 4.03, 23.806], [5.209, 3.574, 19.816], [1.698, 2.739, 23.434], [8.564, 7.623, 18.087], [3.448, 4.03, 23.805], [10.56, 10.121, 15.909], [8.697, 7.989, 23.43], [3.578, 1.081, 18.445], [1.699, 9.244, 21.848], [5.293, 3.421, 15.329], [8.757, 9.097, 19.661], [6.887, -0.151, 20.211], [3.446, 5.403, 22.332], [3.446, 9.28, 23.806], [10.447, 0.156, 22.33], [10.447, 4.032, 23.807], [3.447, 1.589, 23.861], [6.947, 6.839, 23.859], [1.694, 9.114, 19.743], [1.698, 3.994, 21.851], [3.616, 6.422, 18.611], [3.402, -0.036, 20.179], [5.214, 5.099, 18.639], [8.508, -0.107, 18.197], [5.073, 5.913, 14.317], [8.695, 3.994, 21.852], [8.697, 2.739, 23.434], [10.56, 5.248, 20.092], [10.447, 1.591, 23.858], [3.446, 6.839, 23.857], [5.197, 1.268, 22.044], [10.447, 6.842, 23.858], [5.19, -0.192, 18.198], [9.318, 9.917, 13.585], [10.548, 7.199, 16.262], [8.695, 9.244, 21.846], [10.533, -0.226, 20.22], [3.482, 7.906, 19.976], [6.96, 7.829, 19.962], [2.122, 10.054, 17.881], [8.696, 6.518, 22.043], [3.207, 5.19, 20.166], [5.237, 2.324, 18.205], [6.921, 1.059, 18.52], [1.931, 7.366, 17.95], [7.087, 5.11, 20.209], [1.317, 8.71, 16.4], [6.946, 0.153, 22.334], [3.245, 2.624, 19.729], [6.993, 2.518, 20.07], [10.446, 9.282, 23.8], [1.698, 7.989, 23.43], [5.196, 9.241, 21.849], [1.698, 1.271, 22.044], [10.275, 6.492, 18.19], [1.527, 3.804, 19.793], [5.198, 3.992, 21.849], [6.948, 1.589, 23.86], [6.947, 9.28, 23.805], [5.197, 7.987, 23.433], [5.244, 7.534, 18.095], [8.696, 1.27, 22.043], [3.446, 0.153, 22.335], [6.968, 6.307, 18.547], [1.696, 6.519, 22.042], [5.271, 8.939, 19.732], [10.446, 5.404, 22.335], [5.198, 2.738, 23.432], [2.855, 2.302, 16.892], [7.063, 3.032, 16.186], [7.879, 9.098, 15.801], [10.411, 1.924, 17.009], [8.221, 3.257, 14.854], [1.575, 4.435, 17.694], [8.02, 2.802, 17.859], [8.77, 5.142, 18.205], [5.864, 3.699, 12.808], [0.443, -0.087, 14.018], [2.181, 3.826, 14.915], [2.596, 6.421, 13.41], [10.529, 7.913, 19.573], [9.373, 5.608, 14.124], [1.869, 9.043, 14.504], [4.307, 0.769, 14.889]]}, "run_times": ["melt and quench of 2 cells with the learned potential PET-MAD, 64 runs (160 atoms): 2,483 to 6,581 s each on 4 vCPUs (AMD EPYC, Intel Xeon).", "r²SCAN relaxation, 122 runs (160 atoms): 119 to 1,539 s each on 16 vCPUs (AMD EPYC, Intel Xeon).", "HSE06 single point, 3 runs (160 atoms): 380 to 467 s each on 16 vCPUs (AMD EPYC)."]}